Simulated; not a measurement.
{"formula": "Y2TiPt3Ge4", "space_group": "P-4m2", "property": "optical response and colour of a metal", "method": {"name": "r²SCAN", "program": "dft", "known_error": "In our tests on 21 metals, its reflectance near 633 nm missed the measured one by 4 percentage points in the median, but by 19 to 28 in copper, TiN and AuAl₂, and in an earlier test by 38 in VN."}, "notes": ["The spectrum is that of independent particles, without local fields or spin–orbit coupling. The free electrons' damping isn't calculated, but taken as 0.1 eV. The transitions between bands are smeared by 0.1 eV, and their lifetimes, which would smooth peaks and dips, are left out.", "A reflectance is a flat surface's at normal incidence, and the colour is that of its mirror reflection in daylight. They and ε are means over polarisations. The film is free-standing and has that mean ε, and the sunlight is AM1.5G. The sphere is far smaller than the wavelength, and a value for a range is a mean over photon energy.", "The lowest plasmon is taken as the first energy at which ε₁ rises through zero with an ε₂ under 2, or under 5 if that zero is sharp. The strongest peak of energy loss can lie far higher. Over 8 eV ε₁ often grazes zero, so the plasmon can be many eV wide, and another zero could have counted. Its energy hasn't been tested against measurement."], "values": {"unscreened_plasma_energy_of_free_electrons_eV": 3.25, "least_unscreened_plasma_energy_over_polarisations_eV": 1.01, "polarisation_of_plasmon_and_onset": "across c", "lowest_plasmon_eV": 16.47, "interband_onset_eV": null, "reflectance_percent": {"450 nm": 45, "550 nm": 51, "633 nm": 51, "650 nm": 52}, "permittivity_at_633_nm": {"ε1": 1.4, "ε2": 18}, "interband_ε2": {"0.5 eV": 55, "0.75 eV": 38, "1 eV": 27, "1.25 eV": 25, "1.5 eV": 25, "2 eV": 18, "3 eV": 12, "5 eV": 8.5}, "colour_CIELAB": {"L*": 76, "a*": -2, "b*": 5, "C*": 6}, "sunlight_absorbed_by_an_opaque_piece_percent": 46, "daylight_through_a_10_nm_film_percent": 26, "width_of_hyperbolic_range_eV": 0.0, "absorption_of_a_small_sphere_in_water_um2_per_um3": {"400 to 700 nm": 16, "700 to 1350 nm": 5.8}, "mean_interband_ε2_from_800_to_2500_nm": 32}, "structure": {"cell": {"a": 4.123, "c": 10.929}, "sites": [["Y", "2g", 0, 0.5, 0.2528], ["Ti", "1a", 0, 0, 0], ["Pt", "1b", 0.5, 0.5, 0], ["Pt", "2g", 0, 0.5, 0.6323], ["Ge", "1c", 0.5, 0.5, 0.5], ["Ge", "1d", 0, 0, 0.5], ["Ge", "2g", 0, 0.5, 0.8576]], "relaxed_in": "r²SCAN", "starting_structure": "a calculated one from the Alexandria database"}, "ground_state": {"method": "r²SCAN", "program": "dft", "energy_above_hull_meV_per_atom": 102, "magnetic_order": "none"}, "notes_on_the_results": {"notes": ["The free electrons' plasma energy is 3.25 eV (3.9 across c and 1.0 along c). The plasmon is given for light polarised across c, where the crystal conducts best. That polarisation's ε₁ first rises through zero at 1.26 eV, but with an ε₂ of 21 that is too damped to count as a plasmon. The lowest zero that is sharp, or has little loss, is the plasmon at 16.47 eV.", "For light polarised across c, the ε₂ of the transitions between bands is already over 1 at 0.3 eV, the lowest energy that is looked at, so no onset is given. A clear window, in which it stays under 1 just above the plasmon, is looked for only where the plasmon lies under 5 eV.", "At 633 nm, by axis, ε is 3.0 + 17i across c and −1.9 + 20i along c. Depending on the polarisation, it reflects 49% across c and 55% along c, a contrast of 6 points.", "The absorption of a small sphere of it in water has no strong, clear peak between 0.5 and 5 eV, but rises to 51 μm² per μm³ by 5 eV. The sphere's plasmon needs ε₁ near −3.5 and a small ε₂.", "From 4.45 eV to 5.94 eV, ε₁ is negative for one polarisation and positive for another, and that is the widest of several such stretches. But to count as hyperbolic it has to be larger in size than ε₂ in both, and no such range is 0.05 eV wide. Within that stretch it comes nearest at 5.40 eV, where ε is 1.3 + 7.7i across c and −1.8 + 7.5i along c."]}, "run_times": {"this_property": ["r²SCAN single point with independent-particle optics (10 atoms, 324 k-points, 162-point k-mesh for the optics, 158 bands, k·p interpolation between the k-points): 2.1 min on 4 vCPUs (Intel Xeon)."]}}